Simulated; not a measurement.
{"formula": "Ag2GaBS4", "space_group": "I-4", "property": "doping limits", "method": {"name": "r²SCAN supercells of the charged native defects, at one k-point, corrected for their size, and set against HSE06's band edges", "program": "VASP 6.6.1, with our DFT code for the band edges and the permittivity, and pydefect 0.10.1 for the correction", "known_error": "Where two crystals' limits differed by 0.75 eV or more, the one with the lower value had reached the higher measured carrier density in 26 of 26 p-type pairs, mostly against three oxides, and 36 of 47 n-type ones, and in wide gaps the limits can be too hopeful by 0.7 eV or more."}, "notes": ["The limits are from vacancies of Ag, Ga, B and S; the vacancy of a whole BS₄ ion; interstitial Ag, Ga, B and S; the antisites S on Ag, S on Ga, S on B, Ag on S, Ga on S, Ga on Ag, B on S, Ag on Ga and Ga on B. Net charges are in brackets, with any spin. With its electrons paired, each is taken at its usual charges, or, if it has none, at growing charges of both signs, up to one that is too great for it, and beyond 4 only as far as its ions' full charges lead. Unpaired electrons are tried where one of those states has a level for them. A listed state needn't be the defect's stable one anywhere in the gap, and at a high charge may include carriers that the host traps beside it. No molecular ion was calculated as an interstitial. The supercell has 48 atoms, and its images lie 10.1 Å apart. There, at one mean-value k-point, away from Γ, VASP relaxed 86 defect structures with PBEsol, and then, with r²SCAN, each defect's best at each charge that it held. A relaxation stops, often at its first step in the second functional, once it is predicted to gain under 4 meV more in the first or 8 meV in the second, and that gain is counted. One that runs out of steps may have up to 50 meV left. The size correction (after Kumagai and Oba) uses a static permittivity of 9.0 to 9.5 by axis.", "A limit is the Fermi level at which the first of these native defects costs nothing, and says nothing of whether a dopant dissolves or is shallow.", "The remaining notes are on the crystal's structure and ground state.", "r²SCAN puts Cu's and Ag's filled d levels too high, so such a compound's gap is typically 0.6 to 1.1 eV too narrow, and can close."], "structure": {"cell": {"a": 5.611, "c": 9.543}, "sites": [["Ag", "2a", 0, 0, 0], ["Ag", "2c", 0, 0.5, 0.25], ["Ga", "2b", 0, 0, 0.5], ["B", "2d", 0, 0.5, 0.75], ["S", "8g", 0.1853, 0.2802, 0.637]], "relaxed_in": "r²SCAN", "starting_structure": "a calculated one from the Alexandria database"}, "values": {"host_band_gap_eV": 2.82, "p_type_limit_above_valence_band_eV": -0.14, "n_type_limit_below_conduction_band_eV": 1.45, "growth_for_these_limits": "the best for each doping"}, "ground_state": {"method": "r²SCAN", "program": "our DFT code", "energy_above_hull_meV_per_atom": 20, "magnetic_order": "none"}, "notes_on_the_results": {"notes": ["Aligned by the mean electrostatic potential, HSE06's valence-band top lies 0.51 eV below r²SCAN's, and its conduction-band bottom 0.21 eV above r²SCAN's, whose gap is 2.09 eV with the supercell's settings. The chemical potentials are bounded by the crystal's competing phases, calculated in our DFT code with r²SCAN at 0 K. Any lower form of its own formula is ignored. These energies put the crystal 20 meV per atom above its competing phases of other formulas, which is within the functional's error, so it is taken as level with them, which narrows the chemical potentials' range or fixes them.", "p-type limit: −0.14 eV, counted from the valence-band top into the gap, and so inside the band. Only with the Fermi level there would Ga on Ag (2+) cost nothing. In a gap this wide, the error in that edge leaves it open whether p-type doping is hindered. This is with chemical potentials, counted from the elements at 0 K, of −0.11 eV for Ag, −2.06 eV for Ga, −1.01 eV for B and −0.18 eV for S, in equilibrium with solid AgBS₂ (structure by analogy), solid AgGaS₂ from the Materials Project, solid BS₂ and solid Ag₃BS₃ (structure by analogy). The limit depends on how stable solid AgBS₂ and solid Ag₃BS₃ really are, for which only a predicted structure was used.", "In that growth, with the Fermi level at the valence-band top, the formation energies, in the order in which the donors would pin it, are 0.28 eV for Ga on Ag (2+), 0.60 eV for the S vacancy (2+), 1.72 eV for Ag on S (3+), 0.58 eV for interstitial Ag (+), 1.92 eV for interstitial B (3+), 2.02 eV for interstitial Ga (3+), 2.86 eV for Ga on S (3+), 4.81 eV for the BS₄ vacancy (5+), 2.28 eV for interstitial Ga (2+, spin 1/2), 2.31 eV for S on Ga (2+, spin 1/2), 1.17 eV for S on Ag (+), 1.36 eV for Ag on S (+), 2.92 eV for interstitial B (2+, spin 1/2), 1.69 eV for Ga on Ag (+, spin 1/2), 3.62 eV for Ga on S (2+, spin 1/2), 1.97 eV for S on Ga (+), 2.15 eV for the S vacancy (+, spin 1/2), 2.35 eV for S on B (+), 2.79 eV for interstitial Ga (+), 3.38 eV for Ga on S (+) and 3.89 eV for B on S (+). Where a defect costs more at a greater charge, by these energies it never takes that charge with the Fermi level in the gap. For the BS₄ vacancy (4+) there is only a rough estimate from PBEsol, by which it would pin the Fermi level later. Ga on Ag (2+) has 4 S at 2.36 Å, where Ag had 4 S at 2.52 Å.", "n-type limit: 1.45 eV, counted from the conduction-band bottom into the gap. With the Fermi level there, the Ag vacancy (−) costs nothing. This is with chemical potentials, counted from the elements at 0 K, of 0.00 eV for Ag, −1.73 eV for Ga, −0.68 eV for B and −0.40 eV for S, in equilibrium with elemental Ag, solid AgBS₂ (structure by analogy), solid AgGaS₂ from the Materials Project and solid Ag₃BS₃ (structure by analogy).", "In that growth, with the Fermi level at the conduction-band bottom, the formation energies, in the order in which the acceptors would pin it, are −1.45 eV for the Ag vacancy (−), −2.20 eV for Ag on Ga (2−), −2.58 eV for the Ga vacancy (3−), −0.76 eV for Ag on Ga (−, spin 1/2), −2.07 eV for the B vacancy (3−), −0.87 eV for the Ga vacancy (2−, spin 1/2), −0.36 eV for the B vacancy (2−, spin 1/2), 0.14 eV for Ga on B (2−), 0.84 eV for Ga on B (3−, spin 1/2), 0.46 eV for Ga on B (−, spin 1/2), 0.92 eV for the S vacancy (2−), 1.42 eV for Ag on S (3−), 1.00 eV for interstitial S (2−), 1.65 eV for the S vacancy (3−, spin 1/2), 1.46 eV for Ag on S (2−, spin 1/2), 2.22 eV for B on S (3−), 3.19 eV for Ga on S (4−, spin 1/2), 2.40 eV for Ga on S (3−), 1.98 eV for B on S (2−, spin 1/2), 1.10 eV for the S vacancy (−, spin 1/2), 2.47 eV for Ga on S (2−, spin 1/2), 2.09 eV for Ag on S (−), 2.26 eV for interstitial S (−, spin 1/2), 2.39 eV for B on S (−) and 3.16 eV for Ga on S (−). Where a defect costs more at a greater charge, by these energies it never takes that charge with the Fermi level in the gap. Around the Ag vacancy (−), its 4 nearest S (at first 2.60 Å away) move about 0.1 Å inwards.", "HSE06 often falls short in a gap this wide. DD-RSH-CAM, a hybrid whose exact exchange follows the crystal's screening in r²SCAN, puts the band edges 3.2 eV apart, by our DFT code and without spin–orbit coupling. With its edges in place of HSE06's, the same defects would give a p-type limit of 0.13 eV and an n-type limit of 1.59 eV. In our tests on four oxides and nitrides, published n-type limits lay within about 0.2 eV of DD-RSH-CAM's, and three p-type ones between the two hybrids'.", "S on Ag (3+), S on Ag (2+), S on Ga (3+), S on B (3+), S on B (2+), Ag on S (2+), Ga on S (5+), Ga on S (4+), B on S (3+) and B on S (2+) are left out, since each doesn't hold that charge here, and takes electrons from the valence band or from distant atoms. Ag on S (4−) is left out, since it doesn't hold that charge here, and gives electrons to the conduction band or to distant atoms. Whether a defect holds a charge was tested only in PBEsol or r²SCAN, so a state that is left out might be held with the Fermi level between r²SCAN's band edge and HSE06's. The p-type limit lies beyond r²SCAN's own band edge, so such a state could pin the Fermi level sooner. A hole or an electron in a wide orbital that is made of a band's own states is taken to move with that band's edge from r²SCAN to HSE06. The formation energies above include that change, which is 0.51 eV for S on Ga (2+, spin 1/2), 0.51 eV for Ga on S (2+, spin 1/2), 0.51 eV for the Ga vacancy (2−, spin 1/2) and 0.51 eV for the B vacancy (2−, spin 1/2)."]}, "run_times": {"this_property": ["Our DFT code, r²SCAN single point (8 atoms, 4×4×4 k-mesh): 8 s on 4 vCPUs (AMD EPYC).", "Our DFT code, HSE06 single point with band energies (8 atoms, 4×4×4 k-mesh, bands at 1 k-point): 25 s on 16 vCPUs (AMD EPYC).", "Our DFT code, r²SCAN single point with band energies (8 atoms, 5×5×5 k-mesh, bands at 4 k-points): 7 s on 4 vCPUs (AMD EPYC).", "Our DFT code, r²SCAN DFPT Γ-point phonons, permittivity and Born charges with their ground state (8 atoms, 5×5×5 k-mesh, further k-points of its own for the field's response): 21 s on 16 vCPUs (AMD EPYC).", "pydefect, finite-size charge corrections, 132 runs: 2 to 3 s each on 4 vCPUs, summing to 4.6 min.", "Our DFT code, r²SCAN DFPT permittivity and Born charges with their ground state (8 atoms, 5×5×5 k-mesh, further k-points of its own for the field's response): 11 s on 16 vCPUs (AMD EPYC).", "Our DFT code, RPA@r²SCAN dielectric matrix at one q-point with its ground state (8 atoms, 4 k-points, 627 empty bands, 150 eV screening cutoff): 6 s on 16 vCPUs (AMD EPYC).", "Our DFT code, DD-RSH-CAM single point (8 atoms, 4×4×4 k-mesh): 24 s on 16 vCPUs (AMD EPYC).", "Our DFT code, DD-RSH-CAM's screened stand-in single point with band energies (8 atoms, 4×4×4 k-mesh, bands at 1 k-point): 30 s on 16 vCPUs (AMD EPYC).", "Its runs, timed or not, include those on the perfect crystal, and any on an element, but not those behind its hull of competing phases."]}}